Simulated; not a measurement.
{"formula": "C13H22N2O2", "space_group": "P-1", "property": "orbital make-up of the electronic states", "method": {"name": "r²SCAN+rVV10, with Löwdin's projections of the states", "program": "our DFT code", "known_error": "In our tests on 61 crystals, our DFT code and VASP agreed within 0.05 eV on a centre and 1 point on a share nine times in ten, but another choice of orbitals often changes a share by 10 to 60% of itself, and typically moves a centre by 0.1 eV, or by 0.3 for an early metal's d and 0.7 for a metal's p."}, "notes": ["Our DFT code projects the states on free atoms' orbitals, made orthogonal by Löwdin's method, and our own script averages over energy, so counts and shares are approximate.", "A shell's centre is the mean energy of the middle 80% of its filled states, over all its element's atoms, and its marks are the means around their 10% and 90% points. Its count includes its share of the bonds, so a formally empty shell has one too.", "What a shell has below the lowest energy that is counted, as in the 2s bands of N, O and F, is left out, so its count can be short.", "Energies are from the valence-band top, and states are counted down to −12 eV. A shell may have gaps between its marks, so its centre is a mean and needn't be a level. Weight in a distant band can pull a mark far out, and the centre too.", "The shares of the highest filled and the lowest empty state are means over any states that are degenerate with them. Those within 0.3 eV can differ, since a flatter band nearby can outweigh that state.", "The rest of the states lies in shells that aren't named, such as most elements' outer s, or in no orbital, as between the atoms.", "The remaining notes are on the crystal's structure and ground state.", "In a crystal of molecules, the gap in r²SCAN+rVV10 was typically 35 to 45% narrower than by G₀W₀ in our tests."], "structure": {"cell": {"a": 4.888, "b": 11.368, "c": 12.426, "alpha": 62.2, "beta": 83.63, "gamma": 82.28}, "sites": [["C", "2i", 0.0147, 0.3087, 0.1452], ["C", "2i", 0.0225, 0.092, 0.1314], ["C", "2i", 0.06, 0.1566, 0.2114], ["C", "2i", 0.226, 0.2724, 0.9282], ["C", "2i", 0.2285, 0.2758, 0.7309], ["C", "2i", 0.2306, 0.1241, 0.0231], ["C", "2i", 0.2653, 0.3805, 0.5029], ["C", "2i", 0.3588, 0.359, 0.9674], ["C", "2i", 0.3836, 0.8563, 0.4837], ["C", "2i", 0.4033, 0.2815, 0.6203], ["C", "2i", 0.4233, 0.3802, 0.3903], ["C", "2i", 0.4505, 0.1412, 0.6288], ["C", "2i", 0.4661, 0.2397, 0.4014], ["H", "2i", 0.0177, 0.6511, 0.7894], ["H", "2i", 0.0093, 0.3125, 0.9106], ["H", "2i", 0.0329, -0.0166, 0.1858], ["H", "2i", 0.0868, 0.8804, 0.7094], ["H", "2i", 0.0555, 0.3533, 0.5085], ["H", "2i", 0.1715, 0.6596, 0.9069], ["H", "2i", 0.1863, 0.8755, 0.9025], ["H", "2i", 0.1795, 0.8231, 0.489], ["H", "2i", 0.1863, 0.0711, 0.9738], ["H", "2i", 0.2669, 0.1277, 0.2468], ["H", "2i", 0.244, 0.4807, 0.4956], ["H", "2i", 0.2489, 0.1048, 0.6363], ["H", "2i", 0.264, 0.2046, 0.4067], ["H", "2i", 0.3146, 0.4496, 0.3087], ["H", "2i", 0.334, 0.4401, 0.0807], ["H", "2i", 0.347, 0.9571, 0.4757], ["H", "2i", 0.3739, 0.5824, 0.6214], ["H", "2i", 0.4405, 0.0868, 0.0542], ["H", "2i", 0.3941, 0.688, 0.3788], ["H", "2i", 0.4218, 0.7593, 0.6801], ["H", "2i", 0.4443, 0.9267, 0.2881], ["H", "2i", 0.4304, 0.7032, 0.1997], ["O", "2i", 0.0213, 0.7397, 0.2557], ["O", "2i", 0.4366, 0.5822, 0.092], ["N", "2i", 0.2513, 0.3708, 0.066], ["N", "2i", 0.3639, 0.2852, 0.8146]], "relaxed_in": "r²SCAN+rVV10", "starting_structure": "a measured one from the Crystallography Open Database"}, "values": {"filled_shells": {"C 2p": {"electrons_per_atom": 2.8, "centre_eV": -4.44, "lower_mark_eV": -8.4, "upper_mark_eV": -1.8}, "H 1s": {"electrons_per_atom": 0.7, "centre_eV": -4.71, "lower_mark_eV": -9.4, "upper_mark_eV": -1.8}, "O 2p": {"electrons_per_atom": 4.7, "centre_eV": -2.61, "lower_mark_eV": -6.3, "upper_mark_eV": -0.2}, "N 2p": {"electrons_per_atom": 3.7, "centre_eV": -4.88, "lower_mark_eV": -9.5, "upper_mark_eV": -0.3}}, "shares_within_0.3_eV_of_the_valence_band_top_percent": {"O 2p": 56, "N 2p": 22, "C 2p": 16, "H 1s": 3, "the rest": 3}, "shares_within_0.3_eV_of_the_conduction_band_bottom_percent": {"C 2p": 50, "O 2p": 17, "N 2p": 13, "H 1s": 8, "the rest": 12}, "shares_of_the_highest_filled_state_percent": {"O 2p": 71, "C 2p": 17, "N 2p": 6, "H 1s": 3, "the rest": 3}, "shares_of_the_lowest_empty_state_percent": {"C 2p": 48, "O 2p": 17, "N 2p": 10, "H 1s": 9, "the rest": 15}}, "ground_state": {"method": "r²SCAN+rVV10", "program": "our DFT code", "energy_above_hull_meV_per_atom": 86, "magnetic_order": "none"}, "notes_on_the_results": {"notes": ["The remaining notes are on the crystal's structure and ground state.", "Its volume ends 8% smaller than in the measured structure from which it began. The calculation leaves out thermal and zero-point expansion."]}, "run_times": {"this_property": ["Our DFT code, r²SCAN+rVV10 single point with density of states (78 atoms, 45 k-points, 360-point k-mesh for the density of states): 5.1 min on 16 vCPUs (Intel Xeon)."]}}